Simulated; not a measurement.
{"formula": "Cu2CdSnSe4", "space_group": "I-42m", "property": "relaxed structure and ground state", "method": {"name": "OFR2", "program": "VASP 6.6.1", "in_general": "The crystal is relaxed with density functional theory in VASP, a plane-wave PAW code, using OFR2, a meta-GGA functional that takes the density's Laplacian in place of the orbitals' kinetic energy, with spin. DFT starts from a learned potential's guess (PET-MAD or PET-OMat) where that lies near the starting structure, and from the starting structure too where the guess goes far. A few collinear magnetic orders are tried wherever a moment survives, and the relaxation keeps the starting symmetry unless such an order lowers it. All this is at 0 K, for perfectly ordered crystals, without zero-point energy, spin–orbit coupling, a Hubbard U or long-range dispersion forces. VASP gives the energies, forces and stresses, and our own optimiser moves the atoms and the cell, with the stress corrected for the finite cutoff. In our tests 14 of 17 magnets with up to four atoms gave a result, for 4 to 38 core-hours each, and most larger ones hadn't after three hours on 16 CPUs. Its stress missed its energy's slope by enough to move the volumes of elemental H, Mn and Fe by 4 to 5%, and its forces on Zr were noisy by up to 0.08 eV/Å. Two elements that it doesn't take here converged in it to energies that seem too low by over 0.1 eV per atom, and a compound could do the same.", "caveats": ["In our tests this functional took one or more elements, which it isn't run on, to energies that seem too low by over 0.1 eV per atom. A compound could do the same."]}, "values": {"volume_Å3_per_atom": 24.01, "density_g_per_cm3": 5.83, "formation_energy_eV_per_atom": -0.394, "band_gap_eV": 0.0, "magnetic_order": "none"}, "structure": {"cell": {"a": 5.806, "c": 11.394}, "sites": [["Cu", "4d", 0, 0.5, 0.25], ["Cd", "2a", 0, 0, 0], ["Sn", "2b", 0, 0, 0.5], ["Se", "8i", 0.2454, 0.2454, 0.3585]], "relaxed_in": "OFR2", "starting_structure": "a measured one from the Crystallography Open Database", "before_relaxation": {"space_group": "I-42m", "cell": {"a": 5.834, "c": 11.404}, "sites": [["Cu", "4d", 0, 0.5, 0.25], ["Cd", "2a", 0, 0, 0], ["Sn", "2b", 0, 0, 0.5], ["Se", "8i", 0.2379, 0.2379, 0.3624]]}}, "measured": ["Measured at an unlisted temperature: a = 5.834 Å and c = 11.404 Å (Olekseyuk et al., Journal of Alloys and Compounds 340, 141, 2002; COD 1531985). The relaxed volume is 1.0% smaller. In the measured cell, the relaxed fractional coordinates put every atom within 0.08 Å of its measured place. One Sn atom's 4 nearest Se in the measured crystal lie at a mean of 2.51 Å, and in the relaxed one the same atoms lie at a mean of 2.58 Å. Either the calculation or the measurement may be at fault, since published coordinates are often much less sure than the cell."], "notes_on_the_results": {"notes": ["Relaxed Cu₂CdSnSe₄: space group I-42m, 8 atoms in the primitive cell, 24.01 Å³ per atom, 5.83 g/cm³", "Neighbours: Cu has 4 Se at 2.40 Å [CuSe₄ tetrahedron, angles 105 to 118°]. Cd has 4 Se at 2.64 Å [CdSe₄ tetrahedron, angles 105 to 112°]. Sn has 4 Se at 2.58 Å [SnSe₄ tetrahedron, angles 103 to 113°]. Se has 2 Cu at 2.40 Å, 1 Sn at 2.58 Å and 1 Cd at 2.64 Å.", "Formation energy: −0.394 eV per atom, from fcc Cu (space group Fm-3m), hcp Cd (space group P6_3/mmc), grey Sn (space group Fd-3m) and trigonal Se (space group P3_121).", "Magnetism: no moments. No lower state came from starting with parallel spins.", "Band gap (OFR2): none, or under 0.05 eV, as the valence and conduction bands touch or nearly do. The density of states at the Fermi level, averaged over about 0.1 eV, is under 0.02 per eV per atom."]}, "run_times": {"this_calculation": ["VASP, OFR2 single point, 4 runs (8 atoms): from 56 s (32 k-points, spin-polarised, light settings) to 2.2 min (245 k-points) on 4 vCPUs (Intel Xeon), summing to 6.1 min.", "The learned potential PET-OMat, finite-difference Hessian to precondition DFT's relaxation (8 atoms): 7 s on 4 vCPUs (Intel Xeon).", "VASP, OFR2 relaxation (8 atoms, 5×5×5 k-mesh, 3 steps): 2.2 min on 16 vCPUs (AMD EPYC).", "VASP, OFR2 single point with band energies (8 atoms, 245 k-points, bands at 272 k-points): 6.2 min on 16 vCPUs (AMD EPYC).", "Together these used 2.7 vCPU-hours."]}}